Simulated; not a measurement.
{"formula": "CsDyCdSe3", "space_group": "Cmcm", "property": "formation and cohesive energy", "units": {"formation energy": "eV per atom"}, "notes": ["The measured volume is a single paper's, mostly at room temperature, and other papers' can differ from it by 1 or 2%.", "These energies are for 0 K, without zero-point motion, and without spin–orbit coupling unless their method names it.", "The starting structure is a measured one from the Crystallography Open Database, with 12 atoms in the primitive cell.", "Our PAW files hold the 4f electrons of Dy in the core, as those of a trivalent ion, so its 4f moments and levels are left out unless a method treats that shell by name.", "A method without structure_from relaxed the crystal itself. Its time sums all of its runs on this crystal, with any search of magnetic orders. A method with structure_from starts from that ground state, whose runs its time leaves out, and so does one with relaxed_again_from, which then relaxes the crystal by its own method. Runs on elements and free atoms, which many crystals share, are mostly left out too. Machines differ, so like runs' times can differ severalfold. K-points are counted before symmetry."], "calculated": {"the local density approximation": [{"method": "LDA", "program": "our DFT code", "notes": ["Its PAW files were made for PBE, and in tests two programs' LDA formation energies typically differed by 0.01 eV per atom, and by 0.02 in oxides."], "values": {"formation energy": -1.378}, "volume_above_measured_percent": -6.7, "vCPU_hours": 0.15, "longest_run": "Our DFT code, LDA relaxation (12 atoms, 48 k-points, 8 steps): 65 s on 4 vCPUs (AMD EPYC)"}], "GGAs": [{"method": "AM05", "program": "VASP 6.6.1", "values": {"formation energy": -1.352}, "volume_above_measured_percent": 1.5}, {"method": "BLYP", "program": "our DFT code", "values": {"formation energy": -1.413}, "volume_above_measured_percent": 14.1, "vCPU_hours": 0.2, "longest_run": "Our DFT code, BLYP relaxation (12 atoms, 24 k-points, 7 steps): 58 s on 4 vCPUs (AMD EPYC)"}, {"method": "PBE", "program": "VASP 6.6.1", "values": {"formation energy": -1.374}, "volume_above_measured_percent": 5.9}, {"method": "PBE", "program": "our DFT code", "values": {"formation energy": -1.375}, "volume_above_measured_percent": 5.9, "vCPU_hours": 0.11, "longest_run": "Our DFT code, PBE relaxation (12 atoms, 24 k-points, 6 steps): 43 s on 4 vCPUs (AMD EPYC)"}, {"method": "PBEsol", "program": "our DFT code", "values": {"formation energy": -1.366}, "volume_above_measured_percent": -1.7, "vCPU_hours": 0.13, "longest_run": "Our DFT code, PBEsol relaxation (12 atoms, 24 k-points, 6 steps): 46 s on 4 vCPUs (AMD EPYC)"}, {"method": "PBEsol", "program": "VASP 6.6.1", "values": {"formation energy": -1.364}, "volume_above_measured_percent": -1.6}, {"method": "revPBE", "program": "our DFT code", "values": {"formation energy": -1.342}, "volume_above_measured_percent": 11.5, "vCPU_hours": 0.15, "longest_run": "Our DFT code, revPBE relaxation (12 atoms, 24 k-points, 7 steps): 57 s on 4 vCPUs (AMD EPYC)"}, {"method": "RPBE", "program": "our DFT code", "values": {"formation energy": -1.334}, "volume_above_measured_percent": 13.2, "vCPU_hours": 0.21, "longest_run": "Our DFT code, RPBE relaxation (12 atoms, 24 k-points, 9 steps): 68 s on 4 vCPUs (AMD EPYC)"}], "GGAs with dispersion forces": [{"method": "BEEF-vdW", "program": "VASP 6.6.1", "values": {"formation energy": -1.387}, "volume_above_measured_percent": 7.7}, {"method": "optB86b-vdW", "program": "VASP 6.6.1", "values": {"formation energy": -1.403}, "volume_above_measured_percent": -0.5}, {"method": "optB88-vdW", "program": "VASP 6.6.1", "values": {"formation energy": -1.434}, "volume_above_measured_percent": 1.3}, {"method": "PBE+D3", "program": "our DFT code", "values": {"formation energy": -1.37}, "volume_above_measured_percent": -0.7, "vCPU_hours": 0.12, "longest_run": "Our DFT code, PBE+D3 relaxation (12 atoms, 24 k-points, 7 steps): 46 s on 4 vCPUs (AMD EPYC)"}, {"method": "rev-vdW-DF2", "program": "VASP 6.6.1", "values": {"formation energy": -1.39}, "volume_above_measured_percent": 0.0}, {"method": "revPBE+D3", "program": "our DFT code", "values": {"formation energy": -1.347}, "volume_above_measured_percent": -1.1, "vCPU_hours": 0.12, "longest_run": "Our DFT code, revPBE+D3 relaxation (12 atoms, 24 k-points, 7 steps): 48 s on 4 vCPUs (AMD EPYC)"}, {"method": "rVV10", "program": "VASP 6.6.1", "values": {"formation energy": -1.359}, "volume_above_measured_percent": 2.8}, {"method": "vdW-DF-cx", "program": "VASP 6.6.1", "values": {"formation energy": -1.39}, "volume_above_measured_percent": -1.8}, {"method": "vdW-DF2", "program": "VASP 6.6.1", "values": {"formation energy": -1.405}, "volume_above_measured_percent": 11.2}, {"method": "vdW-DF3-opt2", "program": "VASP 6.6.1", "values": {"formation energy": -1.388}, "volume_above_measured_percent": -1.1}], "meta-GGAs": [{"method": "LAK", "program": "VASP 6.6.1", "values": {"formation energy": -1.563}, "volume_above_measured_percent": 6.3}, {"method": "MS2", "program": "VASP 6.6.1", "values": {"formation energy": -1.435}, "volume_above_measured_percent": 1.7}, {"method": "revTPSS", "program": "VASP 6.6.1", "notes": ["In our tests this functional took one or more elements, which it isn't run on, to energies that seem too low by over 0.1 eV per atom. A compound could do the same."], "values": {"formation energy": -1.426}, "volume_above_measured_percent": 2.2}, {"method": "r²SCAN", "program": "our DFT code", "values": {}, "volume_above_measured_percent": 3.1, "vCPU_hours": 0.18, "longest_run": "Our DFT code, r²SCAN single point (12 atoms, 24 k-points, spin-polarised): 32 s on 4 vCPUs (AMD EPYC)"}, {"method": "r²SCAN", "program": "VASP 6.6.1", "values": {}, "volume_above_measured_percent": 3.1}, {"method": "r²SCAN+D3", "program": "our DFT code", "values": {"formation energy": -1.611}, "volume_above_measured_percent": 0.1, "vCPU_hours": 0.12, "longest_run": "Our DFT code, r²SCAN+D3 single point (12 atoms, 24 k-points, spin-polarised): 24 s on 4 vCPUs (AMD EPYC)"}, {"method": "r²SCAN+D4", "program": "our DFT code", "values": {"formation energy": -1.601}, "volume_above_measured_percent": 1.3, "vCPU_hours": 0.13, "longest_run": "Our DFT code, r²SCAN+D4 single point (12 atoms, 24 k-points, spin-polarised): 25 s on 4 vCPUs (AMD EPYC)"}, {"method": "r²SCAN+rVV10", "program": "our DFT code", "values": {}, "volume_above_measured_percent": -0.3, "vCPU_hours": 0.14, "longest_run": "Our DFT code, r²SCAN+rVV10 single point (12 atoms, 120 k-points): 26 s on 4 vCPUs (AMD EPYC)"}, {"method": "SCAN", "program": "VASP 6.6.1", "values": {"formation energy": -1.554}, "volume_above_measured_percent": 1.7}], "hybrid functionals": [{"method": "B3LYP", "program": "our DFT code", "values": {"formation energy": -1.588}, "volume_above_measured_percent": 10.8, "vCPU_hours": 3.2, "longest_run": "Our DFT code, B3LYP relaxation (12 atoms, 20 k-points, 8 steps): 10 min on 16 vCPUs (AMD EPYC)"}, {"method": "HSE06", "program": "our DFT code", "values": {"formation energy": -1.547}, "volume_above_measured_percent": 4.2, "vCPU_hours": 1.6, "longest_run": "Our DFT code, HSE06 relaxation (12 atoms, 20 k-points, 4 steps): 3.9 min on 16 vCPUs (AMD EPYC)"}, {"method": "HSE06+D3", "program": "our DFT code", "values": {"formation energy": -1.58}, "volume_above_measured_percent": -4.5, "vCPU_hours": 2.4, "longest_run": "Our DFT code, HSE06+D3 relaxation (12 atoms, 20 k-points, 6 steps): 6.4 min on 16 vCPUs (Intel Xeon)"}, {"method": "HSEsol", "program": "our DFT code", "values": {"formation energy": -1.56}, "volume_above_measured_percent": -0.9, "vCPU_hours": 4.2, "longest_run": "Our DFT code, HSEsol relaxation (12 atoms, 20 k-points, 6 steps): 13 min on 16 vCPUs (AMD EPYC)"}, {"method": "PBE0", "program": "our DFT code", "values": {}, "volume_above_measured_percent": 3.9, "vCPU_hours": 1.3, "longest_run": "Our DFT code, PBE0 relaxation (12 atoms, 20 k-points, 4 steps): 3.2 min on 16 vCPUs (AMD EPYC)"}, {"method": "r²SCAN0", "program": "our DFT code", "values": {"formation energy": -1.708}, "volume_above_measured_percent": 2.7, "vCPU_hours": 1.6, "longest_run": "Our DFT code, r²SCAN0 relaxation (12 atoms, 20 k-points, 4 steps): 3.4 min on 16 vCPUs (AMD EPYC)"}, {"method": "r²SCANh", "program": "our DFT code", "values": {"formation energy": -1.653}, "volume_above_measured_percent": 2.9, "vCPU_hours": 2.2, "longest_run": "Our DFT code, r²SCANh relaxation (12 atoms, 20 k-points, 4 steps): 5.5 min on 16 vCPUs (Intel Xeon)"}]}, "without_a_value": [{"methods": ["HSE06 in VASP"], "why": "Our set-up doesn't run it."}, {"methods": ["r²SCAN in ABINIT"], "why": "Our set-up doesn't run it."}, {"methods": ["r²SCAN-L in VASP"], "why": "Our set-up doesn't run it."}, {"methods": ["OFR2 in VASP"], "why": "Our set-up doesn't run it."}]}